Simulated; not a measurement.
{"formula": "Nb6CrRu5", "space_group": "Cmmm", "property": "optical response and colour of a metal", "method": {"name": "r²SCAN", "program": "dft", "known_error": "In our tests on 21 metals, its reflectance near 633 nm missed the measured one by 4 percentage points in the median, but by 19 to 28 in copper, TiN and AuAl₂, and in an earlier test by 38 in VN."}, "notes": ["The spectrum is that of independent particles, without local fields or spin–orbit coupling. The free electrons' damping isn't calculated, but taken as 0.1 eV. The transitions between bands are smeared by 0.1 eV, and their lifetimes, which would smooth peaks and dips, are left out.", "A reflectance is a flat surface's at normal incidence, and the colour is that of its mirror reflection in daylight. They and ε are means over polarisations. The film is free-standing and has that mean ε, and the sunlight is AM1.5G. The sphere is far smaller than the wavelength, and a value for a range is a mean over photon energy.", "The lowest plasmon is taken as the first energy at which ε₁ rises through zero with an ε₂ under 2, or under 5 if that zero is sharp. The strongest peak of energy loss can lie far higher. Over 8 eV ε₁ often grazes zero, so the plasmon can be many eV wide, and another zero could have counted. Its energy hasn't been tested against measurement.", "The remaining notes are on the crystal's structure and ground state.", "r²SCAN puts the magnetic metals Cr, Fe and Co too low in energy beside many of their compounds, so one that has been made can seem unstable, most of all where that element is among its competing phases."], "values": {"unscreened_plasma_energy_of_free_electrons_eV": 3.85, "least_unscreened_plasma_energy_over_polarisations_eV": 3.05, "polarisation_of_plasmon_and_onset": "along c", "lowest_plasmon_eV": 10.7, "interband_onset_eV": null, "reflectance_percent": {"450 nm": 59, "550 nm": 61, "633 nm": 58, "650 nm": 58}, "permittivity_at_633_nm": {"ε1": 9.5, "ε2": 32}, "interband_ε2": {"0.5 eV": 111, "0.75 eV": 63, "1 eV": 43, "1.25 eV": 34, "1.5 eV": 31, "2 eV": 33, "3 eV": 27, "5 eV": 19}, "colour_CIELAB": {"L*": 82, "a*": -2, "b*": 1, "C*": 3}, "sunlight_absorbed_by_an_opaque_piece_percent": 37, "daylight_through_a_10_nm_film_percent": 11, "width_of_hyperbolic_range_eV": 0.0, "absorption_of_a_small_sphere_in_water_um2_per_um3": {"400 to 700 nm": 8.1, "700 to 1350 nm": 4.0}, "mean_interband_ε2_from_800_to_2500_nm": 51}, "structure": {"cell": {"a": 4.437, "b": 13.393, "c": 6.285}, "sites": [["Nb", "4k", 0, 0, 0.2417], ["Nb", "8n", 0, 0.3395, 0.2461], ["Cr", "2b", 0.5, 0, 0], ["Ru", "2c", 0.5, 0, 0.5], ["Ru", "4i", 0, 0.1715, 0], ["Ru", "4j", 0, 0.1713, 0.5]], "relaxed_in": "r²SCAN", "starting_structure": "a calculated one from the Alexandria database"}, "ground_state": {"method": "r²SCAN", "program": "dft", "energy_above_hull_meV_per_atom": 66, "magnetic_order": "none"}, "notes_on_the_results": {"notes": ["The free electrons' plasma energy is 3.85 eV (4.1 along a, 3.1 along b and 4.3 along c). The plasmon is given for light polarised along c, where the crystal conducts best. That polarisation's ε₁ first rises through zero at 1.26 eV, but with an ε₂ of 34 that is too damped to count as a plasmon. The lowest zero that is sharp, or has little loss, is the plasmon at 10.70 eV.", "For light polarised along c, the ε₂ of the transitions between bands is already over 1 at 0.3 eV, the lowest energy that is looked at, so no onset is given. A clear window, in which it stays under 1 just above the plasmon, is looked for only where the plasmon lies under 5 eV.", "At 633 nm, depending on the polarisation, it reflects 56% along a, 59% along b and 59% along c, a contrast of 3 points.", "The absorption of a small sphere of it in water has no strong, clear peak between 0.5 and 5 eV, but rises to 28 μm² per μm³ by 5 eV. The sphere's plasmon needs ε₁ near −3.5 and a small ε₂.", "From 2.38 eV to 3.08 eV, ε₁ is negative for one polarisation and positive for another, and that is the widest of several such stretches. But to count as hyperbolic it has to be larger in size than ε₂ in both, and no such range is 0.05 eV wide. Within that stretch it comes nearest at 2.55 eV, where ε is 1.5 + 32i along a, −0.58 + 29i along b and −1.4 + 31i along c."]}, "run_times": {"this_property": ["r²SCAN single point with independent-particle optics (12 atoms, 320 k-points, 80-point k-mesh for the optics, 205 bands, k·p interpolation between the k-points): 2.1 min on 4 vCPUs (AMD EPYC)."]}}